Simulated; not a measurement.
{"formula": "ScZrZn6", "space_group": "Amm2", "property": "plasma frequency and Fermi velocity", "method": {"name": "r²SCAN", "program": "The DFT code and BoltzTraP2 26.3.1", "known_error": "In our tests on 28 metals, its plasma frequencies missed the measured ones by 13% in the median and were mostly too high, most of all in the magnets Fe and FeSn, at 1.7 and 2.6 times the measured."}, "notes": ["BoltzTraP2 interpolated the bands from 288 irreducible k-points. The sums over the Fermi surface are at 300 K, without spin–orbit coupling. The plasma frequency is Drude's, unscreened. All electrons are taken to have one mean free path λ, which isn't calculated. Correlations that make electrons heavier are left out."], "caution": "The crystal's structure or ground state is in some doubt; see the notes after the results.", "values": {"plasma_frequency_eV": 3.97, "rms_fermi_velocity_1e5_m_per_s": 5.33, "resistivity_times_mean_free_path_1e-16_ohm_m2": 18.4, "lowest_plasma_frequency_eV": 3.87, "highest_plasma_frequency_eV": 4.13, "resistivity_times_mean_free_path_along_best_axis_1e-16_ohm_m2": 15.1, "resistivity_times_mean_free_path_along_worst_axis_1e-16_ohm_m2": 20.9}, "structure": {"cell": {"a": 4.337, "b": 5.834, "c": 10.134}, "sites": [["Sc", "2a", 0, 0, 0], ["Zr", "2b", 0.5, 0, 0.3356], ["Zn", "2a", 0, 0, 0.5122], ["Zn", "2b", 0.5, 0, 0.8255], ["Zn", "4d", 0, 0.2363, 0.7456], ["Zn", "4e", 0.5, 0.2389, 0.5891]], "relaxed_in": "r²SCAN", "starting_structure": "a calculated one from the Open Quantum Materials Database"}, "ground_state": {"method": "r²SCAN", "program": "dft", "energy_above_hull_meV_per_atom": 15, "magnetic_order": "none"}, "notes_on_the_results": {"notes": ["The plasma frequency is 4.13 eV along a, 3.90 along b and 3.87 along c, with a root mean square of 3.97. On their own k-mesh, these sums have 0.34 states per eV and atom at the Fermi level.", "The resistivity times λ is 15.1 × 10⁻¹⁶ Ω m² along a, 20.6 along b and 20.9 along c, with a harmonic mean of 18.4.", "The remaining notes are on the crystal's structure and ground state.", "The crystal's relaxation moved far from the starting structure.", "The crystal's structure is within 0.1 Å of space group P-6m2."]}, "run_times": {"this_property": ["r²SCAN single point with band energies (8 atoms, 360 k-points, bands at 105 k-points): 24 s on 4 vCPUs (AMD EPYC).", "r²SCAN single point with band energies, 2 runs (8 atoms, 360 k-points): 15 s (bands at 320 k-points) and 18 s (bands at 288 k-points) on 16 vCPUs (AMD EPYC).", "BoltzTraP2, band interpolation and Boltzmann transport, 2 runs (8 atoms, 5 bands): 8 s (105 irreducible k-points) and 8 s (288 irreducible k-points) on 4 vCPUs (AMD EPYC).", "Together these used 11 vCPU-minutes."]}}